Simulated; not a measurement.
{"formula": "Sc4CoPt2Zn", "space_group": "R-3m", "property": "electric field gradients and quadrupole couplings", "method": {"name": "r²SCAN", "program": "dft", "known_error": "These runs use the DFT code's usual PAW data, as the ground state did."}, "notes": ["The gradients are for atoms at rest. Vzz is the tensor's principal value of largest size. A coupling is the size of eQVzz/h, for the isotope's tabulated quadrupole moment Q (Stone, IAEA, INDC(NDS)-0833, 2021). A site's number counts its element's sites in the structure's order.", "Spin–orbit coupling is left out, which can move the gradients at and beside Pt. In our tests it moved some heavy elements' by next to nothing, and Bi's in Bi₂Se₃ by over half.", "We haven't compared a gradient at Pt with measurement, so the known error doesn't cover it.", "The gradients are those of the magnetic state, whose order, uneven filling of the orbitals or slight distortion can give a site a gradient or an asymmetry that the structure's symmetry forbids. Where it makes a site's atoms differ, the largest is given. An NQR line leaves out the hyperfine field of that order, which would split it.", "The remaining notes are on the crystal's structure and ground state.", "r²SCAN puts the magnetic metals Cr, Fe and Co too low in energy beside many of their compounds, so one that has been made can seem unstable, most of all where that element is among its competing phases.", "r²SCAN can give a metal moments that are too large, or that the real one lacks, and can choose the wrong order."], "caution": "Some of these results are doubtful; see the notes after them.", "values": {"sites": {"Sc1": {"Vzz_1e21_V_per_m2": -0.34, "asymmetry": 0.01, "isotope": "45Sc", "quadrupole_coupling_size_MHz": 1.79, "highest_NQR_line_MHz": 0.383}, "Sc2": {"Vzz_1e21_V_per_m2": 0.33, "asymmetry": 0.05, "isotope": "45Sc", "quadrupole_coupling_size_MHz": 1.77, "highest_NQR_line_MHz": 0.379}, "Co": {"Vzz_1e21_V_per_m2": 0.36, "asymmetry": 0.71, "isotope": "59Co", "quadrupole_coupling_size_MHz": 3.64, "highest_NQR_line_MHz": 0.738}, "Pt": {"Vzz_1e21_V_per_m2": -1.23, "asymmetry": 0.37, "Vzz_axis": "at 23° to its shortest bond (to Sc)"}, "Zn": {"Vzz_1e21_V_per_m2": -0.27, "asymmetry": 0.13, "isotope": "67Zn", "quadrupole_coupling_size_MHz": 0.782, "highest_NQR_line_MHz": 0.234}}}, "structure": {"cell": {"a": 4.611, "c": 22.648}, "sites": [["Sc", "6c", 0, 0, 0.122], ["Sc", "6c", 0, 0, 0.3725], ["Co", "3a", 0, 0, 0], ["Pt", "6c", 0, 0, 0.2497], ["Zn", "3b", 0, 0, 0.5]], "relaxed_in": "r²SCAN", "starting_structure": "a calculated one from the Alexandria database"}, "ground_state": {"method": "r²SCAN", "program": "dft", "energy_above_hull_meV_per_atom": 5, "magnetic_order": "antiferromagnetic"}, "notes_on_the_results": {"notes": ["At Pt, a coarser mesh of k-points changes the gradient by 12%.", "By Löwdin's projections in the DFT code, Pt's d orbitals hold 8.99 electrons, and dxy + dx²−y² − (dxz + dyz)/2 − dz² is 0.00, with z along the axis of Vzz. These counts move charge from anions to cations, so they compare only between sites with like neighbours, and to about 0.03 electron. A positive imbalance makes Vzz more positive, but uneven p orbitals, which aren't counted, often outweigh it.", "The gradient at Pt is what is left of large parts that cancel.", "At Sc1, Sc2, Co and Zn, a coarser mesh of k-points may change the gradient by up to a quarter, or by 0.04 × 10²¹ V/m² where it is small."]}, "run_times": {"this_property": ["r²SCAN single point with electric field gradients (16 atoms, 686 k-points, spin-polarised): 4.4 min on 16 vCPUs (Intel Xeon).", "r²SCAN single point with electric field gradients on a coarser k-mesh as a check (16 atoms, 336 k-points, spin-polarised): 57 s on 16 vCPUs (Intel Xeon).", "r²SCAN single point (16 atoms, 432 k-points, spin-polarised): 90 s on 16 vCPUs (AMD EPYC).", "Together these used 1.8 vCPU-hours."]}}